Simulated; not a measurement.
{"formula": "MnSO4·H2O", "space_group": "C2/c", "property": "electronic permittivity and Born charges", "method": {"name": "HSE06 perturbation theory, with the ions held, on the structure from r²SCAN+U (U = 1.7 eV on Mn), in its magnetic order", "program": "dft", "known_error": "In our tests of HSE06 on 15 magnetic insulators, beside four in which it gave no value or didn't finish, the electronic permittivity was typically 6% from the measured one, and no crystal's mean error was much over 10%, except in two compounds of Eu, whose values were 20 and 51% too high, but no tested crystal was molecular or hydrogen-bonded."}, "notes": ["The indices and the reflectance, at normal incidence, hold well below the gap and above the vibrations, and the polarisability is by Clausius and Mossotti's relation. A single permittivity is a mean over directions, and the single index and the reflectance follow from the mean electronic permittivity. The principal indices are listed lowest first, and the birefringence is their spread.", "Tensors have x along a and y in the plane of a and b, and a Born tensor is that of the atom at its site's listed position, with a row for each direction of the field. An element's sites are numbered in the structure's order.", "The structure's stability wasn't tested in HSE06.", "The remaining notes are on the crystal's structure and ground state.", "In our tests on oxides of divalent Mn or Ni, the gap in r²SCAN with a U was mostly too narrow, by up to 1.8 eV.", "r²SCAN+U can choose the wrong magnetic order, or give one to a crystal that really has none."], "structure": {"cell": {"a": 6.924, "b": 7.915, "c": 7.806, "beta": 115.56}, "sites": [["Mn", "4c", 0.25, 0.25, 0], ["H", "8f", 0.09, 0.0341, 0.7111], ["S", "4e", 0, 0.4107, 0.25], ["O", "4e", 0, 0.8935, 0.25], ["O", "8f", 0.0186, 0.3047, 0.1032], ["O", "8f", 0.193, 0.4791, 0.8365]], "relaxed_in": "r²SCAN+U (U = 1.7 eV on Mn)", "starting_structure": "a measured one from the Crystallography Open Database"}, "values": {"electronic_permittivity": 2.52, "refractive_index": 1.59, "principal_refractive_indices": [1.554, 1.575, 1.636], "birefringence": 0.081, "reflectance_below_the_gap": 0.052, "electronic_polarisability_Å3_per_formula_unit": 7.76, "electronic_permittivity_tensor": [[2.64, 0, -0.09], [0, 2.48, 0], [-0.09, 0, 2.45]], "born_charges_e": [{"site": "Mn", "mean": 2.48, "tensor": [[2.42, -0.29, 0], [-0.34, 2.52, -0.11], [-0.39, -0.1, 2.48]]}, {"site": "H", "mean": 0.66, "tensor": [[1.16, -0.29, -0.16], [-0.21, 0.42, 0.07], [-0.08, 0.03, 0.39]]}, {"site": "S", "mean": 3.7, "tensor": [[3.84, 0, -0.5], [0, 3.61, 0], [0.15, 0, 3.65]]}, {"site": "O1", "mean": -1.22, "tensor": [[-1.58, 0, -0.06], [0, -0.88, 0], [-0.13, 0, -1.2]]}, {"site": "O2", "mean": -1.53, "tensor": [[-1.62, 0.49, 0.72], [0.48, -1.39, -0.56], [0.59, -0.52, -1.58]]}, {"site": "O3", "mean": -1.61, "tensor": [[-1.88, 0.5, -0.28], [0.41, -1.66, 0.55], [-0.31, 0.55, -1.27]]}]}, "measured": ["Measured: refractive index 1.595 (szmikite, at 589 nm).", "Measured: refractive index 1.562 (szmikite, at 589 nm)."], "ground_state": {"method": "r²SCAN+U", "program": "dft", "energy_above_hull_meV_per_atom": 0, "magnetic_order": "antiferromagnetic"}, "run_times": {"this_property": ["HSE06 single point (36 atoms, 6 k-points, spin-polarised): 51 s on 16 vCPUs (Intel Xeon).", "HSE06 DFPT permittivity and Born charges with their ground state (36 atoms, 6 k-points, further k-points of its own for the field's response, spin-polarised): 4.8 min on 16 vCPUs (AMD EPYC).", "Together these used 91 vCPU-minutes."]}}